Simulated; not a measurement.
{"title": "F• breaking the Ge–Ge dimer bond of (*Ge)₂(*GeI)GeI, on Ge(100)-(2×1), with one I on each dimer atom", "sort": "a radical's attack on a dimer bond", "process": "chemical etching, by neutral molecules or atoms in a vacuum, with no ions, light or solvent", "equation": "(*Ge)₂(*GeI)GeI + F(g) → (*Ge)₂GeIF + *GeI•", "notation": "A star marks an atom that is bound to the rest of the solid, a dot a dangling bond, and (g) one molecule or atom in the gas.", "surface": "Ge(100)-(2×1), with one I on each dimer atom. It was made from the H-ended face, with I in place of each H.", "molecules": ["F, fluorine atom"], "series": [{"series": "A radical breaks one of a surface atom's bonds (the surface: Ge(100)-(2×1), with one I on each dimer atom; the site: 1; the bond: to *GeI (a dimer bond); the atom's end groups: I; the atom's bonds to the solid: 3; the atom that the radical attacks: the reacting one)", "what_changes": "the etchant", "here": "F"}, {"series": "A radical breaks one of a surface atom's bonds (the etchant: F; the atom's end groups: I; the atom's bonds to the solid: 3; the atom that the radical attacks: the reacting one; the kind of bond: one to the solid)", "what_changes": "the surface and its site", "here": "Ge(100)-(2×1), with one I on each dimer atom; site 1; (*Ge)₂(*GeI)GeI; bond to *GeI (a dimer bond)"}], "method": {"slab": "The slab was cut from the bulk crystal, with 7 atomic layers and an H-capped back. The lowest 2 layers and their H are held. For this record DFT relaxed all but the 32 held atoms of the slab's 80 (Ge₅₆H₁₆I₈), in a periodic cell of 11.31 by 11.31 Å at 90° (1.28 nm²) that is 27.5 Å high.", "dft": "Plane-wave PAW DFT, with a cutoff of 570 eV (around which the plane waves fade out), a 2×2 mesh of k-points shifted from Γ by 0.5 and 0.5 of a step, Gaussian smearing of 0.01 eV and a dipole correction. Each gas is one molecule in a box, at the same cutoff. Structures were converged on r²SCAN+rVV10's own forces, to 0.03 eV/Å unless a doubt says otherwise, by our optimiser, in which a learned potential only chooses the next point. Each energy is then a single point with a search for lower electronic states, magnetic ones included. The values in HSE06-D3(BJ), rev-vdW-DF2 and RPBE are such single points on r²SCAN+rVV10's structures, and not those methods' own minima or saddles. RPBE has no dispersion term, so can put a state that dispersion binds, as it does a large adsorbed molecule, far too high.", "search": "Paths were searched with the potential PET-MAD (PET-MAD-S 1.6, learned from r²SCAN without spin), with D3(BJ) added. From 1 choice of reacting atoms it relaxed 125 poses with the bonds half made, tried to climb from 7 of them to saddles, and drove the bonds from 26 other starts, and found 4 paths, repeats included. 2 of the lowest paths were then tried in DFT. The record gives one that runs downhill from the gas if there is one, and otherwise the lowest, preferring those without side reactions. Each saddle has a negative curvature in DFT, and was followed down on both sides. A lower path, or another reaction altogether, may exist. Any barrier between the gas and the path's start wasn't searched for in DFT. Beside those counts, a second search from 23 new starts, with another learned potential, offered DFT one further path. The path that is given came from it. Paths that begin after some other reaction were refused. The lowest product was also sought by a second search, from new starts. Products with no other broken bond were also sought from every side of the bond. In a further try DFT led the etchant to the bond along 5 open lines, which PET-MAD had helped to choose. On a line, one of the etchant's atoms was held near points 0.2 Å apart while the rest relaxed roughly, and was then let go. Saddles were sought freely from the humps of any line that ended as asked. Of 5 starts, none gave the step's new bonds with no other change, and 5 took the etchant to another atom or bond. DFT then repeated 3 refused starts, from this try or the earlier searches, with the same step at any atom that is equivalent by symmetry now counting. That gave no whole path that could be used.", "zero_point_terms": "They are harmonic, from the vibrations of 10 atoms at and around the reacting bonds, with all the others held.", "warnings": "The optimiser's points go through the program's interface for dynamics, which can warn of a trajectory's energy whenever the search jumps to an unrelated structure. A real change of electronic state at a given structure shows against its single point, and is then listed as a doubt."}, "known_errors": ["For five abstractions of H from silanes and germane by H or Br atoms in the gas, whose measured activation energies are 0.03 to 0.22 eV, r²SCAN+rVV10 and HSE06-D3(BJ) gave no barrier, and CCSD(T) on r²SCAN+rVV10's paths was 67% too low, so all missed our mark. The highest step of one atom's removal didn't predict the measured activation energies of eight whole etches of Si and SiO₂, and missed our mark. Three of those, all by halogens or their atoms, had a stage for which no path to a stable product was found, and the other five were off by 0.8 eV on average (about 80%).", "In a random 44 steps with a whole barrier, a harder search from another seed moved that by a mean 0.04 eV (3%), and lowered no highest saddle by over 0.05 eV, but in two it found only a barrier 0.3 or 0.5 eV (5 or 48%) higher. Of eight with a partial or stray path, it lowered one by 1.05 eV (75% of those barriers' mean). Of 11 with no barrier, it gave a saddle in one. ", "Energies are electronic ones, extrapolated to no smearing, with no zero-point, thermal or entropy terms and no spin–orbit coupling. They hold for this slab and coverage, and the slab's size wasn't varied for this case."], "doubts": ["Semilocal DFT spreads an unpaired electron too widely, which usually lowers a radical's barriers, and can remove them.", "Some of these results are doubtful; see the notes after them."], "reacting_bonds": {"mechanism_searched": "The radical binds to the reacting Ge atom, and the bond parts. An attack on the bond's other atom is another step.", "site_and_mechanism": "directly", "bonds_to_form": ["Ge49–F81"], "bonds_to_break": ["Ge49–Ge52"]}, "outcome": "Two saddles were found on the path. The etchant first binds elsewhere (Ge51–F81), so the path starts from there.", "values": [{"quantity": "barrier, from where the etchant first binds", "definition": "The energy of saddle 2 less that of the path's start. It's the path's largest rise from a minimum to a later saddle. Each method takes its own largest such value, among the sound states that it calculated, so in HSE06-D3(BJ) it's from the path's start to saddle 1; and in rev-vdW-DF2 it's from intermediate 1 to saddle 2.", "eV": {"r²SCAN+rVV10": 0.4, "HSE06-D3(BJ)": 0.28, "rev-vdW-DF2": 0.56, "RPBE": 0.55}, "agreement": "The slab's 3 methods with dispersion span 0.28 eV, or 70% of r²SCAN+rVV10's value.", "zero_point_term_to_add_eV": {"r²SCAN+rVV10": 0.0}}, {"quantity": "saddle's energy from the gas", "definition": "The energy of saddle 2 less that of the reactants apart. It's negative where the saddle lies below the gas's level. Each method takes its own largest such value, among the sound states that it calculated, so in HSE06-D3(BJ) it's from the reactants apart to saddle 1.", "eV": {"r²SCAN+rVV10": -2.43, "HSE06-D3(BJ)": -2.06, "rev-vdW-DF2": -2.7, "RPBE": -2.03}, "agreement": "The slab's 3 methods with dispersion agree on the sign, and span 0.64 eV, or 26% of r²SCAN+rVV10's value. RPBE, without dispersion, has the same sign as r²SCAN+rVV10.", "zero_point_term_to_add_eV": {"r²SCAN+rVV10": 0.04}}, {"quantity": "reverse barrier, for a part of the step", "definition": "The energy of saddle 1 less that of intermediate 1. It's the largest such rise on the way back from the path's end.", "eV": {"r²SCAN+rVV10": 0.22, "HSE06-D3(BJ)": 0.28, "rev-vdW-DF2": 0.15, "RPBE": 0.14}, "agreement": "The slab's 3 methods with dispersion span 0.13 eV, or 59% of r²SCAN+rVV10's value.", "zero_point_term_to_add_eV": {"r²SCAN+rVV10": -0.02}}, {"quantity": "largest rise", "definition": "Each method's own largest rise from one state to a later one, between the reactants and the products, among the states that it calculated. In r²SCAN+rVV10 it's from the path's start to saddle 2.", "eV": {"r²SCAN+rVV10": 0.4, "HSE06-D3(BJ)": 0.28, "rev-vdW-DF2": 0.56, "RPBE": 0.55}, "agreement": "The slab's 3 methods with dispersion span 0.28 eV, or 70% of r²SCAN+rVV10's value.", "zero_point_term_to_add_eV": {"r²SCAN+rVV10": 0.0}}, {"quantity": "reaction energy", "definition": "The energy of the path's end less that of the reactants apart. It's negative where the step releases energy. The product is the minimum in which this path ends, and may not be the lowest.", "eV": {"r²SCAN+rVV10": -2.48, "HSE06-D3(BJ)": -2.22, "rev-vdW-DF2": -2.75, "RPBE": -2.05}, "agreement": "The slab's 3 methods with dispersion agree on the sign, and span 0.53 eV, or 21% of r²SCAN+rVV10's value. RPBE, without dispersion, has the same sign as r²SCAN+rVV10.", "zero_point_term_to_add_eV": {"r²SCAN+rVV10": 0.04}}, {"quantity": "reaction energy to the lowest product found", "definition": "The same equation's energy, to the lowest product of a separate search over sites and conformers, which a learned potential proposed and DFT relaxed. No path to that product was calculated. This case's series take this value. Its route or site: directly. In it Ge49 is bonded to F81, Ge41, Ge42 and I73; Ge52 is bonded to Ge45, Ge44 and I76; F81 is bonded to Ge49.", "eV": {"r²SCAN+rVV10": -3.26, "HSE06-D3(BJ)": -2.97, "rev-vdW-DF2": -3.55, "RPBE": -2.84}, "agreement": "The slab's 3 methods with dispersion agree on the sign, and span 0.58 eV, or 18% of r²SCAN+rVV10's value. RPBE, without dispersion, has the same sign as r²SCAN+rVV10."}], "notes": ["Where two minima follow each other on the path, the saddle between them wasn't located. They can differ in conformation or in bonding."], "states": {"about": "All of these are r²SCAN+rVV10's, unless a key names another method. An atom's number is its place in the cell, and a bonded neighbour is any atom within about 1.3 times the sum of the covalent radii, which at a saddle can be a mere contact. Energies count from the surface before the step, with any arriving gas far away. An imaginary wavenumber is from DFT's curvature along a direction that the optimiser's model gave, so its size is a lower limit. Bader's charges are left out where their basins were doubtful, and on a slab with covalent bonds between like atoms, where their signs can mislead. Löwdin's are on another scale, and are too positive by the electrons that their orbitals miss, as their mean shows. Atoms' moments are Hirshfeld's. A slab's gap and edges are those of the whole thin slab at its k-points, surface states and underside included, so they aren't the material's own. Those points omit Γ, so they can overstate even the slab's gap, and serve only to compare states. The dipole is the whole cell's, and is positive where its positive end is on top.", "in_order": [{"state": "the surface before the step", "is": "a minimum", "lengths_Å": {"Ge49–Ge52": 2.52}, "bonded_neighbours_Å": {"Ge49": "Ge41 2.43, Ge42 2.43, Ge52 2.52, I73 2.52", "Ge52": "Ge45 2.47, Ge44 2.47, Ge49 2.52, I76 2.52"}, "loewdin_charges_e": {"Ge49": 0.13, "Ge52": 0.13, "mean of all atoms": 0.03}, "gap_eV": {"r²SCAN+rVV10": 1.14, "HSE06-D3(BJ)": 1.56}, "band_edges_from_the_vacuum_eV": {"r²SCAN+rVV10": {"highest_filled": -5.56, "lowest_empty": -4.42}, "HSE06-D3(BJ)": {"highest_filled": -5.81, "lowest_empty": -4.24}}, "dipole_e_Å": -0.6}, {"state": "the arriving gas", "is": "an atom of F", "bonded_neighbours_Å": {"F81": "none"}, "loewdin_charges_e": {"F81": 0.0, "mean of all atoms": 0.0}, "moments_muB": {"molecule": 1.0, "F81": 1.0}}, {"state": "the path's start", "is": "a minimum", "energy_eV": -2.83, "lengths_Å": {"Ge49–F81": 2.86, "Ge49–Ge52": 2.51}, "bonded_neighbours_Å": {"Ge49": "Ge42 2.47, Ge41 2.49, Ge52 2.51, I73 2.52", "Ge52": "Ge45 2.44, Ge44 2.46, Ge49 2.51, I76 2.51", "F81": "Ge51 1.85"}, "loewdin_charges_e": {"Ge49": 0.18, "Ge52": 0.19, "F81": -0.52, "mean of all atoms": 0.03}, "gap_eV": {"r²SCAN+rVV10": 0.0, "HSE06-D3(BJ)": 0.0}, "dipole_e_Å": -0.66, "other_bonds_since_the_reactants": "Ge51–F81 formed"}, {"state": "saddle 1", "is": "a saddle", "energy_eV": -2.6, "lengths_Å": {"Ge49–F81": 2.27, "Ge49–Ge52": 2.48}, "angles_deg": {"Ge52–Ge49–F81": 67}, "imaginary_wavenumber_per_cm": 160, "bonded_neighbours_Å": {"Ge49": "F81 2.27, Ge52 2.48, Ge41 2.49, Ge42 2.58, I73 2.52", "Ge52": "Ge45 2.44, Ge44 2.44, Ge49 2.48, I76 2.51", "F81": "Ge49 2.27, Ge51 2.28"}, "loewdin_charges_e": {"Ge49": 0.3, "Ge52": 0.2, "F81": -0.57, "mean of all atoms": 0.03}, "gap_eV": {"r²SCAN+rVV10": 0.0, "HSE06-D3(BJ)": 0.0}, "dipole_e_Å": -0.67, "other_bonds_since_the_reactants": "Ge51–F81 formed"}, {"state": "intermediate 1", "is": "a minimum", "energy_eV": -2.83, "lengths_Å": {"Ge49–F81": 1.85, "Ge49–Ge52": 2.48}, "bonded_neighbours_Å": {"Ge49": "F81 1.85, Ge52 2.48, Ge41 2.55, Ge42 2.86, I73 2.53", "Ge52": "Ge45 2.41, Ge44 2.44, Ge49 2.48, I76 2.51", "F81": "Ge49 1.85"}, "loewdin_charges_e": {"Ge49": 0.49, "Ge52": 0.14, "F81": -0.52, "mean of all atoms": 0.03}, "gap_eV": {"r²SCAN+rVV10": 0.0, "HSE06-D3(BJ)": 0.0}, "dipole_e_Å": -0.66}, {"state": "intermediate 2", "is": "a minimum", "energy_eV": -2.68, "lengths_Å": {"Ge49–F81": 1.82, "Ge49–Ge52": 2.53}}, {"state": "saddle 2", "is": "a saddle", "energy_eV": -2.43, "lengths_Å": {"Ge49–F81": 1.77, "Ge49–Ge52": 3.48}, "angles_deg": {"Ge52–Ge49–F81": 43}, "imaginary_wavenumber_per_cm": 29, "bonded_neighbours_Å": {"Ge49": "F81 1.77, Ge41 2.42, Ge42 2.42, I73 2.49", "Ge52": "Ge45 2.47, Ge44 2.47, I76 2.56", "F81": "Ge49 1.77"}, "loewdin_charges_e": {"Ge49": 0.57, "Ge52": 0.22, "F81": -0.46, "mean of all atoms": 0.03}, "moments_muB": {"cell": 1.0, "Ge52": 0.38}, "gap_eV": {"r²SCAN+rVV10": 0.61, "HSE06-D3(BJ)": 0.93}, "dipole_e_Å": -0.61}, {"state": "the path's end", "is": "a minimum", "energy_eV": -2.48, "lengths_Å": {"Ge49–F81": 1.79, "Ge49–Ge52": 3.2}, "bonded_neighbours_Å": {"Ge49": "F81 1.79, Ge42 2.40, Ge41 2.48, I73 2.51", "Ge52": "Ge44 2.43, Ge45 2.47, I76 2.53", "F81": "Ge49 1.79"}, "loewdin_charges_e": {"Ge49": 0.55, "Ge52": 0.18, "F81": -0.48, "mean of all atoms": 0.03}, "moments_muB": {"cell": 1.0, "Ge52": 0.37}, "gap_eV": {"r²SCAN+rVV10": 0.66, "HSE06-D3(BJ)": 0.98}, "dipole_e_Å": -0.62}]}, "structures": {"about": "Positions in Å of the reacting groups and the atoms that hold them, with the vacuum along +z. The minima and saddles are r²SCAN+rVV10's. The slab is periodic in its plane, so two bonded atoms may be printed a cell apart.", "the path's start": "Ge41 4.32 4.20 14.06; Ge42 7.09 6.98 13.99; Ge44 7.00 1.42 14.03; Ge45 9.86 4.34 14.00; Ge49 6.24 5.10 15.35; Ge51 5.13 0.99 15.71; Ge52 8.02 3.32 15.23; I73 6.07 5.57 17.82; I76 8.96 2.44 17.38; F81 5.75 2.54 16.52", "saddle 1": "Ge41 4.29 4.21 14.03; Ge42 7.03 6.92 14.08; Ge44 7.02 1.45 14.03; Ge45 9.89 4.34 14.01; Ge49 6.20 4.91 15.46; Ge51 5.10 0.74 15.46; Ge52 8.07 3.29 15.25; I73 6.10 5.58 17.89; I76 8.91 2.40 17.44; F81 5.66 2.83 16.20", "saddle 2": "Ge41 4.25 4.15 13.97; Ge42 7.16 7.06 13.97; Ge44 7.06 1.45 14.10; Ge45 9.86 4.25 14.10; Ge49 5.64 5.67 15.24; Ge51 5.14 0.51 15.26; Ge52 8.09 3.22 15.47; I73 4.29 7.03 16.84; I76 8.30 3.02 18.01; F81 6.48 4.81 16.53", "the path's end": "Ge41 4.39 4.14 14.06; Ge42 7.16 7.16 13.91; Ge44 7.03 1.38 14.03; Ge45 9.80 4.27 14.08; Ge49 5.90 5.66 15.30; Ge51 5.13 0.46 15.25; Ge52 7.96 3.20 15.34; I73 4.30 6.73 16.90; I76 7.89 2.82 17.84; F81 7.25 5.47 16.47"}, "notes_on_the_results": {"doubts": ["One of the potential's lowest adsorbed complexes reacted as DFT relaxed it, by this step or another, so there may be a way with no barrier.", "In the path's start, saddle 1, intermediate 1 and intermediate 2 the total moment doesn't fit the number of electrons, since levels are partly filled over the k-points. That is no true spin state of one reacting site.", "At saddle 2 none of the step's own bonds is clearly forming or breaking: each is either well beyond a bond's length or little changed by the unstable mode, in which F81 moves most. So it's either a very loose saddle or that of another motion on the way, such as a group's turning. Values that rest on it are this path's, and a better path may lie lower.", "The single point of intermediate 2 has a force of 0.24 eV/Å, where the run that made its structure had 0.01."]}, "run_times": ["r²SCAN+rVV10 relaxation, with the learned potential PET-MAD choosing the steps, 9 runs (80 to 81 atoms): 115 to 1,841 s each on 16 vCPUs (AMD EPYC, AMD EPYC 9755, Intel Xeon, Intel Xeon 6975P-C).", "r²SCAN+rVV10 single point, with a search for lower electronic states, 15 runs (80 to 81 atoms): 181 to 1,507 s each on 16 vCPUs (AMD EPYC, AMD EPYC 9755, Intel Xeon, Intel Xeon 6975P-C, Intel Xeon Platinum 8488C).", "search for the step's paths with the learned potential PET-MAD and D3(BJ) (81 atoms): 3,075 s on 16 vCPUs (AMD EPYC).", "starts for a second search with the learned potential PET-MAD and D3(BJ) (81 atoms): 159 s on 8 vCPUs (AMD EPYC).", "searches for saddles and their ends with a learned potential, and not DFT (81 atoms): 88 s on one shared H100.", "single points on a second search's paths with the learned potential PET-MAD and D3(BJ) (81 atoms): 54 s on 4 vCPUs (AMD EPYC).", "r²SCAN+rVV10 relaxation of a molecule in the DFT code, with the learned potential PET-MAD choosing the steps (1 atoms): 19 s on 8 vCPUs (AMD EPYC).", "r²SCAN+rVV10 single point of a molecule in the DFT code, with a search for lower electronic states (1 atoms): 22 s on 8 vCPUs (AMD EPYC).", "r²SCAN+rVV10 search for saddles and their ends in the DFT code, with the learned potential PET-MAD choosing the steps (81 atoms): 4,375 s on 16 vCPUs (AMD EPYC).", "search for the lowest product with the learned potential PET-MAD and D3(BJ) (81 atoms): 120 s on 16 vCPUs (Intel Xeon).", "first guesses at the step's saddles with the learned potential PET-MAD and D3(BJ) (81 atoms): 140 s on 16 vCPUs (AMD EPYC).", "relaxations with a learned potential, and not DFT (81 atoms): 13 s on one shared H100.", "checks of the proposed structures with the learned potential PET-MAD and D3(BJ) (81 atoms): 15 s on 8 vCPUs (Intel Xeon).", "rev-vdW-DF2 single point, with a search for lower electronic states, 4 runs (80 to 81 atoms): 82 to 298 s each on 16 vCPUs (AMD EPYC, Intel Xeon, Intel Xeon 6975P-C).", "RPBE single point, with a search for lower electronic states, 4 runs (80 to 81 atoms): 166 to 313 s each on 16 vCPUs (AMD EPYC, AMD EPYC 9755, Intel Xeon, Intel Xeon 6975P-C).", "HSE06-D3(BJ) single point, with a search for lower electronic states, 4 runs (80 to 81 atoms): 26 to 32 s each on one H100.", "rev-vdW-DF2 single point of a molecule in the DFT code, with a search for lower electronic states (1 atoms): 17 s on 8 vCPUs (AMD EPYC).", "RPBE single point of a molecule in the DFT code, with a search for lower electronic states (1 atoms): 8 s on 8 vCPUs (AMD EPYC).", "HSE06-D3(BJ) single point of a molecule in the DFT code, with a search for lower electronic states (1 atoms): 10 s on 8 vCPUs (AMD EPYC).", "rev-vdW-DF2 single points on 4 structures in the DFT code, with a search for lower electronic states (81 atoms): 678 s on 16 vCPUs (AMD EPYC).", "RPBE single points on 4 structures in the DFT code, with a search for lower electronic states (81 atoms): 1,209 s on 16 vCPUs (Intel Xeon Platinum 8488C).", "HSE06-D3(BJ) single points on 4 structures in the DFT code, with a search for lower electronic states (81 atoms): 121 s on one H100.", "r²SCAN+rVV10 force constants by finite differences in the DFT code, 6 runs (80 to 81 atoms): 1,704 to 4,772 s each on 16 vCPUs (AMD EPYC 9755, Intel Xeon 6975P-C).", "r²SCAN+rVV10 force constants by finite differences in the DFT code (1 atoms): 24 s on 8 vCPUs (AMD EPYC).", "search for open lines to the bond with the learned potential PET-MAD and D3(BJ) (81 atoms): 544 s on 16 vCPUs (AMD EPYC).", "r²SCAN+rVV10 search for a direct attack in the DFT code, with the learned potential PET-MAD choosing the steps, 8 runs (81 atoms): 1,928 to 6,316 s each on 16 vCPUs (AMD EPYC 9755, Intel Xeon 6975P-C).", "search for an intact product with the learned potential PET-MAD and D3(BJ) (81 atoms): 292 s on 16 vCPUs (AMD EPYC)."]}